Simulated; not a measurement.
{"formula": "Sr2AlO3Cl", "space_group": "P4/nmm", "property": "refractive index and optical absorption", "method": {"name": "r²SCAN by independent particles, moved to HSE06's gap, without excitons, local fields, phonons or spin–orbit coupling", "program": "dft", "known_error": "In our tests on 54 crystals with direct gaps over 1.2 eV, it missed the refractive index measured below the gap by 3% on average, while Abbe numbers were about a quarter too high, and absorption near the edge was often only half the measured."}, "notes": ["Local fields would lower the index and the absorption most for light polarised perpendicular to its layers. In our tests on four layered semiconductors, that index less the one within the layers was 0.2 to 0.6 too high, so a large birefringence may be half the real one, and a small one many times too small or of the wrong sign.", "The remaining notes are on the crystal's structure and ground state.", "The gap in r²SCAN is typically 20 to 30% too narrow, by our tests."], "structure": {"origin_choice": 2, "cell": {"a": 3.79, "c": 14.785}, "sites": [["Sr", "2c", 0.25, 0.25, 0.0909], ["Sr", "2c", 0.25, 0.25, 0.3348], ["Al", "2c", 0.25, 0.25, 0.8007], ["O", "2c", 0.25, 0.25, 0.9224], ["O", "4f", 0.75, 0.25, 0.2224], ["Cl", "2c", 0.25, 0.25, 0.5815]], "relaxed_in": "r²SCAN", "starting_structure": "a calculated one from the Open Quantum Materials Database"}, "values": {"refractive_index_at_long_wavelengths": 1.79, "electronic_permittivity": 3.21, "refractive_index_at_589_nm": 1.81, "refractive_index_at_589_nm_by_polarisation": {"across c": 1.81, "along c": 1.82}, "birefringence_at_long_wavelengths": 0.016, "birefringence_at_589_nm": 0.018, "abbe_number": 55, "onset_of_direct_absorption_at_1_per_μm_eV": 6.39, "onset_above_band_gap_eV": 0.99, "onset_of_direct_absorption_at_10_per_μm_eV": 6.94, "direct_absorption_at_589_nm_per_μm": 0, "efficiency_of_an_ideal_solar_cell_0.5_μm_thick_by_direct_absorption_percent": 0.0}, "ground_state": {"method": "r²SCAN", "program": "dft", "energy_above_hull_meV_per_atom": 31, "magnetic_order": "none"}, "notes_on_the_results": {"notes": ["Every transition is moved up by 1.04 eV, which makes the least direct gap 6.17 eV, as in HSE06. The band gap in HSE06 is 5.40 eV, and without phonons nothing is absorbed between the two.", "The transition across r²SCAN's least direct gap, at Γ, is weak: its Kane energy 2|p|²/m is 0.03 eV, as a mean over polarisations (0.05 across c and 0.00 along c). That is summed over the 4 transitions within about 0.03 eV of the lowest. The first transition at that point whose mean Kane energy is 1 eV or more lies 0.21 eV higher.", "Some polarisation reaches 1 per μm at 6.38 eV, and at 6.87 eV all of them do, a spread of 0.49 eV. By axis, it is first reached at 6.38 eV across c and 6.87 eV along c.", "Up to 13 eV, the mean ε₂, smoothed by 0.1 eV, has peaks of 3.1 at 8.4 eV, 4.9 at 9.5 eV and 5.5 at 10.8 eV.", "The onsets share the error of HSE06's gap. In our tests on crystals other than halides to which it gave 4 to 6 eV, HSE06 missed 14 measured band gaps by 0.4 eV on average, nearly always too narrow, and 28 edges of absorption by as much, either way."]}, "run_times": {"this_property": ["HSE06 single point with band energies (14 atoms, 36 k-points, bands at 3 k-points): 14 s on 16 vCPUs (Intel Xeon).", "r²SCAN single point with independent-particle optics (14 atoms, 72 k-points, 36-point k-mesh for the optics, 113 bands, k·p interpolation between the k-points): 27 s on 4 vCPUs (Intel Xeon).", "r²SCAN single point with independent-particle optics (14 atoms, 72 k-points, 1 k-point for the optics, 48 empty bands): 8 s on 4 vCPUs (Intel Xeon).", "Together these used 6.1 vCPU-minutes."]}}